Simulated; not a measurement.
{"material": "perovskite BaZrO₃ with 1 N for O and 1 F for O in 8 formula units, in the lowest arrangement found, stress-free", "wanted": "its permittivity, soft modes and gap, as a capacitor's dielectric", "series": ["perovskite BaMO₃ with 1 N for O and 1 F for O in 8 formula units, in the lowest arrangement found, stress-free: M changes", "perovskite AZrO₃ with 1 N for O and 1 F for O in 8 formula units, in the lowest arrangement found, stress-free: A changes"], "method": "Plane-wave PAW DFT in VASP 6.6.1 (a patched build, r10), at 0 K and without spin, in a neutral periodic cell, Ba₈Zr₈O₂₂NF. It has a cutoff of 600 eV, mostly the GW potentials, a correction for Pulay stress, and 8 k-points, moved a quarter of a step off Γ. The learned potential PET-MAD relaxed all 7 distinct arrangements of the added and missing atoms. It then searched for distortions from 188 shaken starts, and PBEsol relaxed its lowest 4 minima and went on from the lowest. The arrangements had two searches, of which the second and longer favoured symmetric ones, and replaced the first only if PBEsol put it 3 meV per formula unit lower. Each functional relaxed the atoms and the lattice itself, and went on downhill wherever a vibration at Γ was unstable, alone or with a strain, whose stiffness was taken from the learned potential. So only distortions with this cell's period were tried. Force constants are by central differences: along all 117 directions in PBEsol, and along the soft and polar ones (21 in r²SCAN+rVV10 and 21 in the LDA) in the others, with PBEsol's between the rest. Optical permittivities and Born charges are by perturbation theory, which VASP doesn't have for meta-GGAs. So each permittivity that is labelled r²SCAN+rVV10 has that functional's structure and forces, but PBEsol's optical part and Born charges on that structure. For fields of 1 MV/cm, the atoms are relaxed at fixed strain under the field's forces on their zero-field Born charges, with the symmetry that the field leaves. Gaps are on a finer mesh through Γ. A hybrid's is for the r²SCAN+rVV10 structure, as PBEsol's gap there plus the hybrid's change from it on a coarse mesh. The dielectric-dependent hybrid is PBE0 with its share of exact exchange set to 1 over PBEsol's mean optical permittivity there.", "definitions": "Permittivities are relative and at fixed strain, for one domain with classical ions at 0 K, and have no part from moving walls, hopping defects or carriers. a, b and c are the conventional axes of the ideal perovskite structure, as this cell deforms them. Where it shears them, values along a, b and c are along the three perpendicular directions that lie nearest to them. A mean is a third of the trace. A numerical range is for every force constant being 0.1 eV/Å² stiffer or softer, and a permittivity is given as over a value where a direction that carries a dipole is too flat to resolve. The permittivity between two fields is the change in electric displacement over the change in field, each applied to the relaxed cell. An axis's soft mode is the lowest transverse vibration that gives at least a tenth of the ions' permittivity along it, or else the one that gives most. Where several give about a tenth, a slight change in the forces can change which that is. A negative frequency is an imaginary one. A polar distortion is one that allows a polarisation which the ions on their ideal sites wouldn't, and may be only a dopant's off-centring. Shifts are from the nearest ideal sites, less the anions' mean shift. Their polarisation has no part from the electrons, and includes that of the atoms that move around a dopant or vacancy, which isn't ferroelectricity. Space groups hold within 0.012 Å, and coordinations are Hoppe's effective ones. A cell's framework is the bonds of the cations on Zr's sites, up to 1.3 times each one's mean length. The cell counts as its phase while it keeps most of the ideal framework's bonds, gains few others, and keeps roughly its shape, so it may be tilted, distorted, or rebuilt around a dopant.", "known_errors": ["Against measurements, where the first method is judged by marks that were set beforehand. In these checks alone, a cell with any polar distortion counts as having a 1/ε of 0, since none of the measured crystals is ferroelectric.", "1/ε of zirconates, hafnates, scandates and like perovskites at room temperature, in r²SCAN+rVV10, PBEsol and the LDA: 22 values are off by a mean 10%, 13% and 11%, or with signs −2.5%, −8% and −2.3% (mark 20%). That passes.", "1/ε between undoped oxides or their axes, in r²SCAN+rVV10, PBEsol and the LDA: 20 changes are off by 23%, 24% and 26% of their mean size (mark 50%); the sign is right in 20, 20 and 20 of 20 (mark 80%). That passes. Scored again afterwards, with each polar cell's own permittivity: 20 changes are off by 24%, 26% and 26% of their mean size; the sign is right in 20, 19 and 20 of 20.", "1/ε with doping or alloying, in rutile, perovskites and MgO, where Al in rutile has only a sign, in r²SCAN+rVV10, PBEsol and the LDA: 7 changes are off by 132%, 122% and 136% of their mean size (mark 50%); the sign is right in 8, 5 and 7 of 10 (mark 80%). That misses. Scored again afterwards, with each polar cell's own permittivity: 7 changes are off by 62%, 72% and 63% of their mean size; the sign is right in 8, 6 and 7 of 10.", "The permittivity in a field has no check against measurements for such oxides.", "Undoped oxides' soft modes at room temperature, in r²SCAN+rVV10, PBEsol and the LDA: 11 values are off by a mean 17%, 27% and 15%, or with signs −14%, −27% and −9% (mark 15%). That misses.", "Undoped oxides' lattice constants at room temperature, in r²SCAN+rVV10, PBEsol and the LDA: 12 values are off by a mean 0.2%, 0.3% and 1.2%, or with signs −0.2%, −0.3% and −1.2% (mark 0.5%). That passes.", "Undoped oxides' optical permittivity, which for the first method is PBEsol's on its structure, in r²SCAN+rVV10, PBEsol and the LDA: 7 values are off by a mean 15%, 16% and 15%, or with signs 15%, 16% and 15% (mark 10%). That misses.", "Undoped oxides' gaps, mostly optical ones, in HSE06, the dielectric-dependent hybrid, r²SCAN+rVV10, PBEsol and the LDA: 18 values are off by a mean 8%, 6%, 29%, 42% and 40%, or with signs −2.6%, 3.0%, −29%, −42% and −40% (mark 10%); 11 changes are off by 38%, 20%, 38%, 48% and 43% of their mean size (mark 50%); the sign is right in 10, 11, 10, 9 and 10 of 11 (mark 80%). That passes.", "A ferroelectric cell's permittivity is that of one frozen domain. So a dopant or strain that makes it more polar can lower it here, and yet raise it at room temperature, by bringing the Curie point nearer. No such permittivity has a check against measurements.", "A finer k-mesh moved a soft mode's force constant by up to 0.1 eV/Å² in rutile, anatase and SrTiO₃, which is about 3% of a permittivity of 100, and 30% of one of 1,000. Equivalent axes can differ by as much. Four cases were repeated whole on finer meshes, which moved their gaps by under 1%.", "In the first 63 repeats in Quantum ESPRESSO, with other potentials, PBEsol's 1/ε differed by a median 3%. Soft crystals differed more: KTaO₃'s permittivity was about 330 here and 2,500 there, and BaO's 109 and 75.", "A doped cell is one arrangement, and not an average over them. So the arrangement, and the cell's shape, can decide the sign of a change, and of a trend with the share.", "The learned potential slightly favours polar forms. Of the first 135 cells that were searched again from another seed, two ended lower, by 1 and 4 meV per formula unit. "], "doubts": ["Some of these results are doubtful; see the notes after them."], "static_permittivity_along_a_b_c": {"r²SCAN+rVV10": [48.4, 43.7, 43.8], "PBEsol": [56.9, 50.5, 47.6], "LDA": [48.4, 45.4, 42.1]}, "mean_static_permittivity": {"r²SCAN+rVV10": 45.3, "PBEsol": 51.7, "LDA": 45.3}, "optical_permittivity_along_a_b_c": {"PBEsol on the r²SCAN+rVV10 structure": [4.97, 4.94, 4.95], "PBEsol": [4.96, 4.94, 4.99], "LDA": [4.95, 4.92, 4.99]}, "along a (the most polarisable axis in PBEsol)": {"static_permittivity's_numerical_range": {"r²SCAN+rVV10": [46.7, 50.3], "PBEsol": [54.4, 59.7], "LDA": [46.6, 50.3]}, "permittivity_between_fields_of_±1_MV_per_cm": {"r²SCAN+rVV10": 48.0, "PBEsol": 55.8, "LDA": 48.5}, "polarisation_gained_in_each_field_uC_per_cm2": {"r²SCAN+rVV10": [4.16, 4.16], "PBEsol": [4.85, 4.85], "LDA": [4.21, 4.21]}, "energy_stored_in_each_field_J_per_cm3": {"r²SCAN+rVV10": [2.07, 2.07], "PBEsol": [2.41, 2.41], "LDA": [2.09, 2.09]}}, "soft_mode_along_a_b_c_per_cm": {"r²SCAN+rVV10": [106, 116, 118], "PBEsol": [99, 106, 117], "LDA": [107, 113, 128]}, "its_share_of_the_ions'_permittivity": {"r²SCAN+rVV10": [0.48, 0.45, 0.42], "PBEsol": [0.52, 0.29, 0.39], "LDA": [0.48, 0.43, 0.34]}, "the_cell's_lowest_and_highest_optical_vibration_per_cm": {"PBEsol": [19, 896]}, "gap_eV": {"r²SCAN+rVV10": 3.29, "PBEsol": 2.84, "LDA": 2.84, "HSE06": 4.18, "dielectric-dependent hybrid": 4.53}, "dielectric-dependent_hybrid's_share_of_exact_exchange": 0.202, "space_group": {"r²SCAN+rVV10": "Pmm2, barely polar", "PBEsol": "Pmm2, barely polar", "LDA": "Pmm2, barely polar"}, "a_b_c_A": {"r²SCAN+rVV10": [4.227, 4.187, 4.191], "PBEsol": [4.207, 4.167, 4.184], "LDA": [4.17, 4.133, 4.156]}, "angles_deg": {"r²SCAN+rVV10": [90.0, 90.0, 90.0], "PBEsol": [90.0, 90.0, 90.0], "LDA": [90.0, 90.0, 90.0]}, "volume_per_formula_unit_A3": {"r²SCAN+rVV10": 74.18, "PBEsol": 73.34, "LDA": 71.63}, "mean_polar_shift_of_Zr_along_a_b_c_A": {"r²SCAN+rVV10": [0.0, 0.002, 0.0], "PBEsol": [0.0, 0.006, 0.0], "LDA": [0.0, 0.006, 0.0]}, "polarisation_of_the_ions'_shifts_by_formal_charges_uC_per_cm2": {"r²SCAN+rVV10": 0.4, "PBEsol": 0.8, "LDA": 0.9}, "mean_angle_at_the_anions_that_join_octahedra_deg": {"r²SCAN+rVV10": 174.8, "PBEsol": 171.3, "LDA": 170.2}, "what_explains_them_in_r²SCAN+rVV10": {"by_element": {"Ba": {"mean_bond_A": 2.963, "shortest_bond_A": 2.844, "coordination": 11.8, "largest_shift_A": 0.04, "mean_PBEsol_born_charge_along_a_b_c_e": [2.75, 2.73, 2.75]}, "Zr": {"mean_bond_A": 2.1, "shortest_bond_A": 1.982, "coordination": 5.9, "largest_shift_A": 0.13, "mean_PBEsol_born_charge_along_a_b_c_e": [5.86, 6.0, 6.0]}, "O": {"largest_shift_A": 0.2, "mean_PBEsol_born_charge_along_a_b_c_e": [-2.74, -3.02, -3.03]}, "N": {"largest_shift_A": 0.11, "mean_PBEsol_born_charge_along_a_b_c_e": [-5.58, -2.12, -2.12]}, "F": {"largest_shift_A": 0.12, "mean_PBEsol_born_charge_along_a_b_c_e": [-2.91, -1.31, -1.32]}}, "framework's_bonds": {"ideal": 48, "lost": 0, "new": 0}, "valence_edge": {"over_the_mean_potential_at_the_oxygen_cores_eV": 122.16, "elements'_shares": {"O": 0.53, "N": 0.39}}, "conduction_edge": {"over_the_mean_potential_at_the_oxygen_cores_eV": 125.45, "elements'_shares": {"Zr": 0.89, "Ba": 0.07}}}, "changes": {"from": "perovskite BaZrO₃, stress-free", "1000 over the mean static permittivity": {"r²SCAN+rVV10": 1.5, "PBEsol": 1.3, "LDA": 1.6, "methods_agree_on_the_sign": "yes"}, "the permittivity between fields of ±1 MV/cm along the most polarisable axis": {"r²SCAN+rVV10": -0.4, "PBEsol": -0.4, "LDA": -1.3, "methods_agree_on_the_sign": "too close to tell"}, "the gap, in eV": {"r²SCAN+rVV10": -0.45, "PBEsol": -0.41, "LDA": -0.44, "HSE06": -0.57, "dielectric-dependent hybrid": -0.54, "methods_agree_on_the_sign": "yes"}}, "r²SCAN+rVV10_structure": {"cell_A": [[8.454, 0.0, 0.0], [0.0, 8.375, 0.0], [0.0, 0.0, 8.382]], "fractional_positions": {"Ba": "0.0000 0.0029 0.9964; 0.0000 0.0029 0.5036; 0.0000 0.4978 0.9986; 0.0000 0.4978 0.5014; 0.5000 0.0002 0.9990; 0.5000 0.0002 0.5010; 0.5000 0.4993 0.9994; 0.5000 0.4993 0.5006", "Zr": "0.2517 0.2495 0.2500; 0.2499 0.2501 0.7500; 0.2341 0.7513 0.2500; 0.2517 0.7499 0.7500; 0.7483 0.2495 0.2500; 0.7501 0.2501 0.7500; 0.7659 0.7513 0.2500; 0.7483 0.7499 0.7500", "O": "0.2483 0.2497 0.9998; 0.0000 0.2389 0.2500; 0.2737 0.9997 0.2500; 0.2483 0.2497 0.5002; 0.0000 0.2579 0.7500; 0.2409 0.0002 0.7500; 0.2618 0.7497 0.0001; 0.2493 0.4999 0.2500; 0.2618 0.7497 0.4999; 0.0000 0.7426 0.7500; 0.2562 0.4997 0.7500; 0.7517 0.2497 0.9998; 0.5000 0.2617 0.2500; 0.7263 0.9997 0.2500; 0.7517 0.2497 0.5002; 0.5000 0.2434 0.7500; 0.7591 0.0002 0.7500; 0.7382 0.7497 0.0001; 0.7507 0.4999 0.2500; 0.7382 0.7497 0.4999; 0.5000 0.7577 0.7500; 0.7438 0.4997 0.7500", "N": "0.0000 0.7635 0.2500", "F": "0.5000 0.7358 0.2500"}}, "notes_on_the_results": {"doubts": ["In r²SCAN+rVV10, PBEsol and the LDA a vibration is so flat that the space group, and the directions of any tilts or polarisation, aren't settled."]}, "run_times": ["a search with the learned potential PET-MAD (40 atoms): 246 s on 16 vCPUs (AMD EPYC).", "a search with the learned potential PET-MAD (40 atoms): 455 s on 32 vCPUs (AMD EPYC).", "PBEsol relaxation in VASP, 5 runs (40 atoms): 663 to 1,013 s each on 32 vCPUs (AMD EPYC).", "PBEsol forces on displaced atoms in VASP, 5 runs (40 atoms): 1,378 to 3,274 s each on 32 vCPUs (AMD EPYC, Intel Xeon).", "r²SCAN+rVV10 relaxation in VASP, 2 runs (40 atoms): 1,502 to 1,840 s each on 32 vCPUs (AMD EPYC, Intel Xeon).", "PBEsol permittivity and Born charges by perturbation theory in VASP, 2 runs (40 atoms): 2,085 to 3,693 s each on 32 vCPUs (AMD EPYC, Intel Xeon).", "r²SCAN+rVV10 forces on displaced atoms in VASP, 4 runs (40 atoms): 983 to 1,472 s each on 32 vCPUs (AMD EPYC, Intel Xeon).", "r²SCAN+rVV10 relaxation under constant forces in VASP (40 atoms): 1,470 s on 32 vCPUs (AMD EPYC).", "r²SCAN+rVV10 levels on a fine mesh in VASP (40 atoms): 1,458 s on 32 vCPUs (Intel Xeon).", "PBEsol relaxation under constant forces in VASP (40 atoms): 400 s on 32 vCPUs (AMD EPYC).", "PBEsol levels on a fine mesh in VASP, 2 runs (40 atoms): 537 to 677 s each on 32 vCPUs (AMD EPYC, Intel Xeon).", "LDA relaxation in VASP (40 atoms): 620 s on 32 vCPUs (AMD EPYC).", "LDA forces on displaced atoms in VASP, 2 runs (40 atoms): 314 to 1,314 s each on 32 vCPUs (AMD EPYC, Intel Xeon).", "LDA permittivity and Born charges by perturbation theory in VASP (40 atoms): 1,693 s on 32 vCPUs (AMD EPYC).", "LDA relaxation under constant forces in VASP (40 atoms): 381 s on 32 vCPUs (AMD EPYC).", "LDA levels on a fine mesh in VASP (40 atoms): 591 s on 32 vCPUs (AMD EPYC).", "HSE06 single point in VASP (40 atoms): 950 s on 32 vCPUs (AMD EPYC).", "dielectric-dependent hybrid single point in VASP (40 atoms): 822 s on 32 vCPUs (Intel Xeon)."]}